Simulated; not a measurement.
{"material": "amorphous Si₅₈Al₁₇Ge₁₃Y₁₂ oxide", "family": "silicate glasses and oxynitrides", "design": {"base": "Si", "second": "Y", "second_percent": 12, "third": "Al", "third_percent": 17, "fourth": "Ge", "fourth_percent": 13, "nitrogen": 0}, "nominal_atomic_percent": {"Al": 5.95, "Ge": 4.55, "O": 64.97, "Si": 20.32, "Y": 4.2}, "method": "One cell of this glass, which learned potentials quenched from the melt and DFT then relaxed. One cell's values scatter about the glass's. Springs kept the hot anions from pairing. So fast a quench leaves more disorder than a real glass has, and the composition may really crystallise or unmix. VASP then calculated the cells in r²SCAN+rVV10 at one k-point, without spin. A cell counts as relaxed if no force is over 0.15 eV/Å. A learned potential proposes how the ions follow a strain or a field, and directions in which it slides are pinned. That can leave one cell's modulus a fifth too high. The moduli are Voigt's averages, an upper bound. Neighbours are counted within 1.32 times the cation's usual distance to its three nearest anions, and their means are over the cations. The mean bond length averages each kind of bond's median. The formation energy is from the elements' crystals and molecules, whose runs had their own cutoff and k-meshes, with no correction. The electrons' responses are plain r²SCAN's. The spectrum is of independent electrons on a finer mesh, with the empty bands raised by HSE06's shift. Tauc's line is fitted where α is 30,000 to 200,000 per cm, and no gap is given where it ends well below the cells' lowest transitions. The index is at 633 nm, from ε∞ in a finite field, with that spectrum's dispersion.", "check_against_measurements": {"summary": "Against measurements on dense films and bulk glasses of oxides and oxynitrides, this method's mean error, and its root-mean-square error in a change, were: density 1% low and 5% (45 cases); Young's modulus 18% low and 21% (29 cases); index 1% high and 3% (34 cases); dielectric constant κ 3% low and 37% (76 cases); Tauc gap 13% low and 23% (31 cases, and 1 with no value). Over amorphous materials of all sorts, they were 1% high and 2% for 50 bond lengths, and 1% high and 13% for 53 coordination numbers. No formation energy or thermal conductivity was compared.", "properties": {"density": {"bar": "met", "least_change_taken_as_resolved": "12%"}, "Young's modulus": {"bar": "missed, with an error in a change of 21% (23% among films), against a bar of 11% and 64% for predicting no change", "least_change_taken_as_resolved": "26%"}, "refractive index": {"bar": "missed, with an error in a change of 4.1% among films, against a bar of 3.5% and 19% for predicting no change", "least_change_taken_as_resolved": "7%"}, "dielectric constant κ": {"bar": "missed, with an error in a change of 37% (45% among films), against a bar of 15% and 90% for predicting no change", "least_change_taken_as_resolved": "45%"}, "Tauc gap": {"bar": "missed, with an error in a change of 23%, against a bar of 9% and 39% for predicting no change", "least_change_taken_as_resolved": "26%"}, "mean bond length": {"bar": "missed, with an error in a change of 2.7% among films, against a bar of 2% and 22% for predicting no change", "least_change_taken_as_resolved": "4%"}, "mean coordination number": {"bar": "missed, with an error in a change of 13% (15% among films), against a bar of 10% and 69% for predicting no change", "least_change_taken_as_resolved": "17%"}}}, "atoms_in_the_cell": {"Al": 6, "Ge": 4, "O": 65, "Si": 21, "Y": 4}, "density_g_per_cm3": 2.798, "youngs_modulus_gpa": 69.545, "mean_coordination": 4.286, "mean_bond_length_angstrom": 1.782, "formation_energy_ev_per_atom": -2.931, "static_dielectric_constant": 5.525, "refractive_index": 1.559, "tauc_gap_ev": 5.893, "bulk_modulus_gpa": 44.674, "shear_modulus_gpa": 28.03, "electronic_dielectric_constant": 2.396, "hse06_gap_between_levels_at_gamma_ev": 5.116, "failures": [], "structure_from_the_learned_potential": {"cubic_cell_side_angstrom": 11.339, "positions_angstrom": {"Al": [[4.516, 10.463, 8.772], [10.242, 0.819, 11.045], [9.835, 0.883, 2.894], [10.276, 2.171, 6.959], [8.503, 7.764, 3.594], [10.311, 6.644, 0.962]], "Ge": [[10.217, 6.322, 5.636], [7.455, 8.988, 9.071], [1.515, 10.881, 10.391], [3.316, 4.368, 8.072]], "O": [[10.09, 2.87, 2.841], [2.002, 4.655, 6.984], [5.412, 6.338, 4.388], [0.973, 9.086, 1.562], [7.397, 0.487, 7.624], [7.842, 7.317, 8.894], [1.724, 9.117, 10.387], [7.286, 4.665, 7.196], [10.39, 4.979, 1.371], [11.058, 0.875, 4.103], [5.4, 8.942, 0.423], [6.404, 6.177, 10.741], [7.6, 9.627, 10.702], [1.601, 11.114, 5.676], [0.539, 6.77, 5.935], [3.173, 7.783, 0.713], [4.327, 7.241, 6.676], [3.48, 10.372, 1.293], [5.976, 3.041, 0.114], [9.786, 5.601, 7.184], [0.547, 6.952, 0.223], [5.379, 11.133, 10.291], [6.714, 11.275, 1.205], [9.257, 3.109, 8.14], [5.692, 11.04, 3.566], [2.504, 8.48, 5.356], [10.019, 0.541, 7.377], [1.087, 7.305, 3.439], [2.882, 5.962, 4.846], [3.467, 9.639, 7.571], [4.79, 4.709, 6.404], [6.832, 4.27, 4.653], [8.445, 4.958, 9.513], [0.152, 9.747, 3.9], [7.739, 6.297, 3.071], [8.217, 0.568, 3.377], [3.612, 1.625, 1.179], [10.063, 7.861, 2.423], [1.448, 0.394, 0.574], [8.829, 0.776, 9.829], [4.644, 8.653, 2.942], [0.775, 3.657, 4.692], [7.199, 8.908, 3.712], [8.949, 6.893, 11.292], [5.85, 4.679, 2.28], [3.753, 5.639, 9.109], [2.936, 0.055, 9.459], [5.665, 8.974, 8.856], [4.803, 0.518, 7.693], [10.041, 2.633, 0.042], [10.026, 0.284, 1.307], [0.678, 2.403, 7.044], [8.082, 3.588, 1.239], [10.072, 5.159, 4.311], [6.094, 2.404, 6.359], [8.727, 9.798, 8.253], [3.315, 2.821, 8.793], [9.267, 7.654, 5.154], [6.277, 2.108, 2.604], [2.955, 2.485, 5.879], [6.192, 2.338, 9.008], [5.048, 9.371, 5.411], [2.089, 0.249, 3.138], [9.681, 2.858, 5.485], [11.33, 0.098, 9.839]], "Si": [[6.125, 1.449, 7.662], [6.502, 5.447, 3.559], [1.541, 8.171, 0.359], [0.193, 8.543, 2.875], [0.933, 11.184, 4.246], [3.815, 8.764, 6.273], [8.826, 0.087, 8.297], [6.3, 3.965, 6.131], [2.675, 0.425, 1.656], [6.465, 3.349, 1.611], [6.296, 10.303, 0.019], [6.773, 0.568, 2.734], [5.718, 9.457, 3.935], [1.617, 3.322, 6.043], [9.732, 3.56, 1.357], [1.732, 7.125, 4.912], [8.745, 4.625, 7.893], [4.127, 8.942, 1.467], [4.328, 6.077, 5.549], [10.513, 3.594, 4.351], [7.91, 6.371, 10.228]], "Y": [[4.386, 1.863, 10.506], [7.937, 2.816, 10.229], [2.504, 0.845, 7.194], [4.737, 7.199, 10.102]]}}, "structure_relaxed_by_dft": {"cubic_cell_side_angstrom": 11.31, "positions_angstrom": {"Al": [[4.507, 10.434, 8.758], [10.207, 0.805, 11.024], [9.8, 0.883, 2.904], [10.248, 2.171, 6.939], [8.478, 7.77, 3.572], [10.271, 6.63, 0.971]], "Ge": [[10.177, 6.313, 5.621], [7.445, 8.959, 9.048], [1.519, 10.855, 10.37], [3.324, 4.34, 8.005]], "O": [[10.046, 2.855, 2.832], [1.997, 4.658, 6.935], [5.417, 6.334, 4.379], [0.956, 9.094, 1.549], [7.387, 0.453, 7.602], [7.81, 7.281, 8.876], [1.746, 9.094, 10.36], [7.257, 4.649, 7.192], [10.375, 4.965, 1.374], [11.035, 0.891, 4.103], [5.385, 8.912, 0.429], [6.355, 6.16, 10.726], [7.593, 9.595, 10.683], [1.604, 11.078, 5.682], [0.535, 6.746, 5.904], [3.149, 7.757, 0.735], [4.309, 7.2, 6.667], [3.468, 10.343, 1.292], [5.961, 3.026, 0.105], [9.76, 5.588, 7.175], [0.524, 6.947, 0.226], [5.376, 11.108, 10.27], [6.701, 11.232, 1.229], [9.234, 3.094, 8.125], [5.644, 11.03, 3.579], [2.503, 8.453, 5.341], [10.005, 0.537, 7.345], [1.087, 7.3, 3.407], [2.881, 5.943, 4.802], [3.448, 9.585, 7.588], [4.78, 4.678, 6.37], [6.849, 4.276, 4.633], [8.406, 4.934, 9.504], [0.144, 9.73, 3.905], [7.731, 6.302, 3.036], [8.19, 0.563, 3.406], [3.638, 1.622, 1.191], [10.026, 7.856, 2.417], [1.456, 0.417, 0.575], [8.807, 0.759, 9.803], [4.616, 8.632, 2.959], [0.764, 3.656, 4.649], [7.174, 8.91, 3.693], [8.903, 6.867, 11.284], [5.829, 4.678, 2.273], [3.76, 5.598, 9.063], [2.942, 0.063, 9.443], [5.655, 8.96, 8.826], [4.798, 0.502, 7.658], [10.02, 2.611, 0.043], [9.982, 0.272, 1.318], [0.674, 2.416, 7.007], [8.06, 3.59, 1.227], [10.028, 5.155, 4.289], [6.111, 2.381, 6.315], [8.744, 9.749, 8.246], [3.304, 2.786, 8.724], [9.222, 7.645, 5.14], [6.272, 2.113, 2.603], [2.955, 2.485, 5.838], [6.176, 2.332, 8.964], [5.043, 9.345, 5.431], [2.089, 0.245, 3.143], [9.639, 2.862, 5.473], [11.298, 0.095, 9.817]], "Si": [[6.122, 1.431, 7.625], [6.502, 5.449, 3.539], [1.533, 8.155, 0.363], [0.184, 8.541, 2.862], [0.935, 11.16, 4.252], [3.802, 8.731, 6.278], [8.822, 0.069, 8.274], [6.3, 3.948, 6.101], [2.685, 0.435, 1.664], [6.444, 3.348, 1.602], [6.285, 10.27, 0.032], [6.747, 0.57, 2.753], [5.691, 9.444, 3.946], [1.614, 3.324, 5.996], [9.707, 3.552, 1.348], [1.729, 7.104, 4.883], [8.719, 4.613, 7.887], [4.114, 8.913, 1.475], [4.322, 6.054, 5.521], [10.469, 3.59, 4.329], [7.864, 6.345, 10.218]], "Y": [[4.364, 1.869, 10.473], [7.911, 2.792, 10.201], [2.512, 0.859, 7.179], [4.7, 7.177, 10.048]]}}, "run_times": ["melt and quench on the learned potential PET-MAD-S 1.6 (with VASP's single points, to correct its pressure), 6 runs (97 to 100 atoms): 5,513 to 13,666 s each on 4 vCPUs (AMD EPYC).", "r²SCAN+rVV10 relaxation in VASP, 6 runs (97 to 100 atoms): 513 to 1,332 s each on 16 vCPUs (AMD EPYC, Intel Xeon).", "r²SCAN response to a field in VASP, 4 runs (97 to 100 atoms): 961 to 1,974 s each on 16 vCPUs (AMD EPYC, Intel Xeon).", "r²SCAN+rVV10 force constants in VASP, 4 runs (97 to 100 atoms): 909 to 1,380 s each on 16 vCPUs (AMD EPYC, Intel Xeon).", "r²SCAN+rVV10 elastic constants in VASP, 6 runs (97 to 100 atoms): 1,194 to 2,315 s each on 16 vCPUs (AMD EPYC, Intel Xeon).", "HSE06 levels in VASP, 4 runs (97 to 100 atoms): 211 to 485 s each on 16 vCPUs (AMD EPYC).", "r²SCAN optical spectrum in VASP, 4 runs (97 to 100 atoms): 515 to 748 s each on 16 vCPUs (AMD EPYC, Intel Xeon).", "r²SCAN response to a field in VASP (again, by damped steps, as the Born charges had missed their sum rule) (100 atoms): 3,288 s on 16 vCPUs (AMD EPYC)."]}